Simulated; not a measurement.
{"material": "amorphous Ge₃₆Sb₃₂Te₃₂", "nominal_atomic_percent": {"Ge": 36.0, "Sb": 32.0, "Te": 32.0}, "how_its_cells_were_made": "A learned potential (a NEP) cooled 6 melts of about 100 atoms (starting temperature 1200 K) at 0.7 K/ps, under 0.3 GPa, and another, PET-MAD, annealed them. VASP, in r²SCAN+rVV10 without spin, then relaxed each glass's atoms and volume at 0 K. The melts were cooled under a load, which was chosen to bring six trial glasses near their measured densities. So fast a quench leaves more disorder than a real glass has, and the composition may really crystallise or unmix.", "cell": "Number 4 of 6. One cell's values scatter about the glass's.", "atoms_in_the_cell": {"Ge": 36, "Sb": 32, "Te": 32}, "structure": {"method": "A learned potential's quench, last relaxed in r²SCAN+rVV10 by our DFT code.", "cubic_cell_side_angstrom": 14.625, "positions_angstrom": {"Ge": [[5.78, 3.26, 14.32], [6.26, 1.16, 5.41], [0.05, 0.24, 12.94], [1.94, 11.41, 12.89], [4.53, 5.04, 9.33], [5.98, 5.19, 2.82], [8.43, 6.74, 8.93], [13.15, 12.03, 0.55], [1.61, 5.07, 2.81], [4.06, 5.01, 13.93], [6.38, 2.61, 11.98], [3.22, 8.23, 9.04], [7.14, 0.03, 9.33], [9.18, 1.21, 9.94], [12.61, 11.75, 12.81], [12.63, 8.73, 1.72], [1.9, 1.76, 12.28], [4.2, 10.4, 9.74], [3.99, 14.6, 6.04], [4.99, 3.28, 4.23], [10.17, 6.24, 3.01], [7.41, 4.8, 0.76], [12.78, 7.19, 5.97], [2.25, 10.91, 6.54], [5.09, 6.84, 12.5], [12.53, 3.07, 8.45], [7.85, 0.15, 1.57], [14.62, 10.05, 1.17], [3.34, 11.4, 2.2], [1.34, 8.92, 7.66], [0.1, 12.64, 11.88], [7.46, 12.52, 10.5], [3.99, 8.82, 13.76], [4.17, 10.73, 12.14], [6.71, 12.42, 0.41], [5.23, 1.36, 10.13]], "Sb": [[0.43, 11.7, 4.73], [9.89, 4.07, 1.45], [12.15, 0.94, 12.48], [10.4, 1.06, 5.64], [1.19, 8.99, 13.66], [13.82, 9.96, 8.83], [0.17, 12.67, 9.23], [10.7, 12.35, 1.75], [11.02, 8.04, 14.33], [3.85, 2.63, 8.23], [2.99, 12.53, 8.53], [12.86, 10.16, 6.02], [0.67, 2.1, 5.82], [3.51, 14.41, 11.34], [5.69, 12.84, 12.47], [14.4, 14.4, 0.94], [8.93, 5.87, 5.36], [12.42, 0.08, 3.85], [10.4, 4.56, 11.86], [8.66, 10.54, 5.49], [12.47, 9.18, 12.0], [8.96, 8.41, 1.91], [6.69, 10.62, 8.73], [4.78, 12.62, 4.22], [1.55, 4.1, 13.65], [11.81, 5.29, 14.29], [10.96, 6.81, 10.16], [10.94, 10.02, 3.4], [1.62, 9.55, 3.19], [10.03, 12.59, 11.85], [10.34, 10.25, 10.24], [13.54, 2.77, 3.56]], "Te": [[5.33, 1.16, 1.17], [1.27, 2.04, 9.74], [13.11, 5.78, 8.69], [7.85, 8.85, 10.7], [0.83, 7.24, 5.75], [2.63, 13.04, 0.28], [13.45, 14.51, 6.51], [6.87, 7.42, 4.06], [9.73, 8.17, 6.86], [2.83, 4.48, 5.14], [9.8, 3.35, 8.62], [6.39, 3.51, 6.64], [9.0, 11.09, 14.36], [12.95, 3.41, 11.3], [4.55, 10.12, 5.46], [2.47, 6.23, 10.57], [8.65, 1.46, 12.55], [1.85, 2.72, 1.46], [5.37, 10.03, 1.15], [7.42, 7.01, 14.01], [6.81, 4.93, 10.83], [10.7, 12.07, 6.64], [12.82, 6.46, 3.08], [11.88, 1.26, 0.73], [3.83, 6.3, 1.65], [8.28, 1.92, 3.74], [11.18, 14.24, 9.62], [7.39, 13.8, 6.94], [5.11, 7.03, 7.66], [2.16, 0.43, 4.14], [11.61, 3.66, 5.52], [7.53, 12.59, 3.41]]}}, "density": {"method": "The volume that VASP's r²SCAN+rVV10 gave after the learned potential's quench.", "known_error": "It was about 4% under the measured density in 32 chalcogenide glasses and films.", "g_per_cm3": 5.62}, "thermal_conductivity": {"method": "Calculated by the harmonic theory of Allen and Feldman, in r²SCAN+rVV10 without spin, by our plane-wave PAW DFT code. That relaxed the cell's atoms again at its volume, to 0.003 eV/Å, and found its force constants by perturbation theory, at 300 eV and Γ. They were interpolated to 4×4×4 wavevectors. The long-ranged forces of the Born charges are left out in this cell, where the filled and empty levels at that k-point, which may be a defect's, lie within 0.5 eV, and the levels there are smeared by 0.05 eV. A mode's diffusivity sums its couplings to the others by the heat flux, and we gave that sum's delta function a Gaussian's standard deviation of 0.34 meV, which is four spacings of the lower half of the modes. The modes have Bose–Einstein statistics, and the structure is frozen at every temperature. Anharmonicity, the long free paths of sound waves, any electrons' heat and a film's interfaces are left out.", "known_error": "It usually reads low, and it failed its check on changes. For about 35 chalcogenide glasses and films at room temperature, it gave a median of about 0.75 of the measured value, and 0.6 to 1.15 for eight in ten. Most bulk selenides read about 0.7, as did Ge₂Sb₂Te₅, the best-measured film, while one laboratory's films and two Te-rich glasses mostly read high. It followed the changes among bulk Ge–Ga–Se glasses, but among like tellurides it did worse than assuming none. Other temperatures are unchecked, and many such glasses soften or crystallise below 600 K.", "at_300_k_w_per_m_k": 0.158, "along_x_y_and_z_at_300_k_w_per_m_k": [0.159, 0.138, 0.175], "by_temperature_w_per_m_k": {"100 K": 0.147, "150 K": 0.153, "200 K": 0.156, "250 K": 0.157, "300 K": 0.158, "400 K": 0.158, "500 K": 0.159, "600 K": 0.159}}, "run_times": ["r²SCAN+rVV10 relaxation, perturbation theory and Allen–Feldman sums in our DFT code (100 atoms): 1,041 s on 16 vCPUs (AMD EPYC)."]}